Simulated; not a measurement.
{"material": "amorphous Si₀.₉Al₀.₁O₁.₄₂N₀.₃₅ on GaN", "family": "amorphous insulators on GaN and silicon carbide", "design": {"channel": "GaN", "host": "Si", "guest": "Al", "share": 0.1, "nitrogen": 0.2}, "what": "one periodic stack of amorphous Si₀.₉Al₀.₁O₁.₄₂N₀.₃₅ and GaN(0001), with two interfaces", "formula": "Al5Ga120H18N139O76Si44", "method": "Quenched from the melt with the learned potential PET-MAD, and partly relaxed in r²SCAN with the channel's inner planes held. The barriers use this stack's line-up, HSE06 edges for the channel, and dielectric-dependent PBE0 edges for the vibrating glass. The channel is two mirrored halves, whose backs are capped with hydrogen and face each other across a gap.", "check_against_measurements": {"summary": "Barriers for holes were compared with 18 photoemission values from three groups, mostly of simple oxides on GaN. A change of insulator within one group's values was 0.63 eV off, against 1.03 eV for predicting no change, but among the metal oxides alone it was hardly better than predicting no change. Barriers for electrons failed the same check (1.6 eV off, no better than no change), and oxynitrides, the interface's own dipole and the other properties are unchecked.", "properties": {"barrier for holes": {"bar": "missed, with an error in a change of 0.63 eV, where 0.5 was allowed and predicting no change gives 1.03", "least_change_taken_as_resolved": "0.65 eV"}}, "failed": {"barrier for electrons": "an error in a change of 1.63 eV, against a bar of 0.50 and 1.60 for predicting no change"}}, "known_limit": "Against 12 measured cases on GaN and SiC, ten of this method's conduction edges were within about 0.8 eV, as often high as low. MgO's was about 3 eV too low, and that of an oxide of Al and Ti 1.5 eV too high. So a change in the barrier for electrons between insulators was no better than predicting none.", "caveats": ["By our own rule, a cell is partly crystallised if its cations' strongest Bragg peak is over half a perfect crystal's. Glassy ones have 0.15 to 0.4 of it, and some lie between.", "The hybrid's gaps of these glasses can miss those of real films by about 2 eV either way. Silica's is 9.9 eV against a measured 8.9 (Afanas'ev and Stesmans, 2000), and MgO's barriers on GaN are 2.3 eV for holes and 0.1 for electrons, against a measured 1.2 and 2.8 (Supardan and colleagues, 2019)."], "against_photoemission": "This very pair wasn't compared. In the check's SiO₂ on GaN, the barrier for holes is within 0.1 eV of the median of 2 series of measurements (whose values span 1.2 eV). Nitrogen moves the valence edge, and this design may miss by another amount.", "quench_ps": 13.8, "partly_crystallised": false, "strongest_bragg_peak_of_the_cations": 0.174, "barriers_ev": {"electrons": null, "holes": null}, "r2scan_gap_at_one_k_point_ev": 0.146, "largest_force_left_ev_angstrom": 0.138, "structure_from_learned_potential": {"lattice_angstrom": [[9.567, 5.524, 0.0], [-9.567, 5.524, 0.0], [0.0, 0.0, 49.433]], "sites_fractional": [["Ga", 0.9981, 0.501, 0.5666], ["Ga", 0.1594, 0.8256, 0.567], ["Ga", 0.0084, 0.9998, 0.5677], ["Ga", 0.1672, 0.3368, 0.5609], ["Ga", 0.3327, 0.6692, 0.5672], ["Ga", 0.3262, 0.1586, 0.5702], ["Ga", 0.5054, 0.4979, 0.5675], ["Ga", 0.6619, 0.8281, 0.5684], ["Ga", 0.4995, 0.9964, 0.5668], ["Ga", 0.6726, 0.3335, 0.5661], ["Ga", 0.83, 0.6748, 0.5661], ["Ga", 0.8398, 0.1593, 0.5692], ["N", 0.1622, 0.6628, 0.5536], ["N", 0.3307, 0.9961, 0.5563], ["N", 0.1701, 0.1729, 0.5536], ["N", 0.3371, 0.5017, 0.5554], ["N", 0.5004, 0.8347, 0.5534], ["N", 0.4975, 0.3243, 0.5552], ["N", 0.6606, 0.6646, 0.5524], ["N", 0.8359, 0.9932, 0.5555], ["N", 0.6725, 0.1645, 0.5564], ["N", 0.8333, 0.5046, 0.5549], ["N", 0.0011, 0.8333, 0.5531], ["N", 0.9976, 0.3334, 0.5547], ["Ga", 0.1664, 0.6667, 0.5146], ["Ga", 0.3329, 0.9997, 0.5156], ["Ga", 0.1673, 0.1659, 0.5141], ["Ga", 0.3362, 0.5023, 0.5146], ["Ga", 0.5009, 0.8335, 0.5147], ["Ga", 0.499, 0.3322, 0.5154], ["Ga", 0.6659, 0.6671, 0.5143], ["Ga", 0.8332, 0.9978, 0.5156], ["Ga", 0.6675, 0.1659, 0.5154], ["Ga", 0.8335, 0.5016, 0.5148], ["Ga", 0.0, 0.8333, 0.5144], ["Ga", 0.9981, 0.3331, 0.5143], ["N", 0.0, 0.5, 0.5021], ["N", 0.1667, 0.8333, 0.5021], ["N", 0.0, 0.0, 0.5021], ["N", 0.1667, 0.3333, 0.5021], ["N", 0.3333, 0.6667, 0.5021], ["N", 0.3333, 0.1667, 0.5021], ["N", 0.5, 0.5, 0.5021], ["N", 0.6667, 0.8333, 0.5021], ["N", 0.5, 0.0, 0.5021], ["N", 0.6667, 0.3333, 0.5021], ["N", 0.8333, 0.6667, 0.5021], ["N", 0.8333, 0.1667, 0.5021], ["Ga", 0.0, 0.5, 0.4625], ["Ga", 0.1667, 0.8333, 0.4625], ["Ga", 0.0, 0.0, 0.4625], ["Ga", 0.1667, 0.3333, 0.4625], ["Ga", 0.3333, 0.6667, 0.4625], ["Ga", 0.3333, 0.1667, 0.4625], ["Ga", 0.5, 0.5, 0.4625], ["Ga", 0.6667, 0.8333, 0.4625], ["Ga", 0.5, 0.0, 0.4625], ["Ga", 0.6667, 0.3333, 0.4625], ["Ga", 0.8333, 0.6667, 0.4625], ["Ga", 0.8333, 0.1667, 0.4625], ["N", 0.1667, 0.6667, 0.4496], ["N", 0.3333, 1.0, 0.4496], ["N", 0.1667, 0.1667, 0.4496], ["N", 0.3333, 0.5, 0.4496], ["N", 0.5, 0.8333, 0.4496], ["N", 0.5, 0.3333, 0.4496], ["N", 0.6667, 0.6667, 0.4496], ["N", 0.8333, 1.0, 0.4496], ["N", 0.6667, 0.1667, 0.4496], ["N", 0.8333, 0.5, 0.4496], ["N", 0.0, 0.8333, 0.4496], ["N", 1.0, 0.3333, 0.4496], ["Ga", 0.1667, 0.6667, 0.41], ["Ga", 0.3333, 1.0, 0.41], ["Ga", 0.1667, 0.1667, 0.41], ["Ga", 0.3333, 0.5, 0.41], ["Ga", 0.5, 0.8333, 0.41], ["Ga", 0.5, 0.3333, 0.41], ["Ga", 0.6667, 0.6667, 0.41], ["Ga", 0.8333, 1.0, 0.41], ["Ga", 0.6667, 0.1667, 0.41], ["Ga", 0.8333, 0.5, 0.41], ["Ga", 0.0, 0.8333, 0.41], ["Ga", 1.0, 0.3333, 0.41], ["N", 0.0, 0.5, 0.397], ["N", 0.1667, 0.8333, 0.397], ["N", 0.0, 0.0, 0.397], ["N", 0.1667, 0.3333, 0.397], ["N", 0.3333, 0.6667, 0.397], ["N", 0.3333, 0.1667, 0.397], ["N", 0.5, 0.5, 0.397], ["N", 0.6667, 0.8333, 0.397], ["N", 0.5, 0.0, 0.397], ["N", 0.6667, 0.3333, 0.397], ["N", 0.8333, 0.6667, 0.397], ["N", 0.8333, 0.1667, 0.397], ["Ga", 0.0, 0.5, 0.3574], ["Ga", 0.1667, 0.8333, 0.3574], ["Ga", 0.0, 0.0, 0.3574], ["Ga", 0.1667, 0.3333, 0.3574], ["Ga", 0.3333, 0.6667, 0.3574], ["Ga", 0.3333, 0.1667, 0.3574], ["Ga", 0.5, 0.5, 0.3574], ["Ga", 0.6667, 0.8333, 0.3574], ["Ga", 0.5, 0.0, 0.3574], ["Ga", 0.6667, 0.3333, 0.3574], ["Ga", 0.8333, 0.6667, 0.3574], ["Ga", 0.8333, 0.1667, 0.3574], ["N", 0.1667, 0.6667, 0.3445], ["N", 0.3333, 1.0, 0.3445], ["N", 0.1667, 0.1667, 0.3445], ["N", 0.3333, 0.5, 0.3445], ["N", 0.5, 0.8333, 0.3445], ["N", 0.5, 0.3333, 0.3445], ["N", 0.6667, 0.6667, 0.3445], ["N", 0.8333, 1.0, 0.3445], ["N", 0.6667, 0.1667, 0.3445], ["N", 0.8333, 0.5, 0.3445], ["N", 0.0, 0.8333, 0.3445], ["N", 1.0, 0.3333, 0.3445], ["H", 0.3333, 1.0, 0.3239], ["H", 0.1667, 0.1667, 0.3239], ["H", 0.3333, 0.5, 0.3239], ["H", 0.5, 0.8333, 0.3239], ["H", 0.6667, 0.6667, 0.3239], ["H", 0.6667, 0.1667, 0.3239], ["H", 0.8333, 0.5, 0.3239], ["H", 0.0, 0.8333, 0.3239], ["H", 1.0, 0.3333, 0.3239], ["Ga", 0.9925, 0.4918, 0.9963], ["Ga", 0.1697, 0.8394, 0.9999], ["Ga", 0.9918, 0.9884, 0.9996], ["Ga", 0.1667, 0.3368, 0.0009], ["Ga", 0.3411, 0.6728, 0.9964], ["Ga", 0.3283, 0.1611, 0.0013], ["Ga", 0.5021, 0.4982, 0.0061], ["Ga", 0.6648, 0.8423, 0.0002], ["Ga", 0.503, 0.0091, 0.0014], ["Ga", 0.6642, 0.3369, 0.0003], ["Ga", 0.8384, 0.6655, 0.0018], ["Ga", 0.8427, 0.1706, 0.0006], ["N", 0.1664, 0.6643, 0.0087], ["N", 0.3343, 0.0019, 0.0146], ["N", 0.1584, 0.1611, 0.0113], ["N", 0.3381, 0.5064, 0.013], ["N", 0.4991, 0.8385, 0.0129], ["N", 0.4951, 0.3289, 0.015], ["N", 0.669, 0.6717, 0.0108], ["N", 0.8341, 0.9995, 0.0133], ["N", 0.6756, 0.1743, 0.0126], ["N", 0.8338, 0.4985, 0.014], ["N", 0.9987, 0.8318, 0.0144], ["N", 0.0052, 0.3396, 0.0138], ["Ga", 0.166, 0.6654, 0.0507], ["Ga", 0.3333, 1.0, 0.0533], ["Ga", 0.1651, 0.1655, 0.0521], ["Ga", 0.3326, 0.5015, 0.0529], ["Ga", 0.4991, 0.8337, 0.0524], ["Ga", 0.4998, 0.3314, 0.054], ["Ga", 0.6687, 0.669, 0.0529], ["Ga", 0.8342, 0.0005, 0.0527], ["Ga", 0.6684, 0.1681, 0.0524], ["Ga", 0.8343, 0.4992, 0.0527], ["Ga", 0.0005, 0.8338, 0.0532], ["Ga", 0.0004, 0.3351, 0.0527], ["N", 0.0, 0.5, 0.0655], ["N", 0.1667, 0.8333, 0.0655], ["N", 0.0, 0.0, 0.0655], ["N", 0.1667, 0.3333, 0.0655], ["N", 0.3333, 0.6667, 0.0655], ["N", 0.3333, 0.1667, 0.0655], ["N", 0.5, 0.5, 0.0655], ["N", 0.6667, 0.8333, 0.0655], ["N", 0.5, 0.0, 0.0655], ["N", 0.6667, 0.3333, 0.0655], ["N", 0.8333, 0.6667, 0.0655], ["N", 0.8333, 0.1667, 0.0655], ["Ga", 0.0, 0.5, 0.1051], ["Ga", 0.1667, 0.8333, 0.1051], ["Ga", 0.0, 0.0, 0.1051], ["Ga", 0.1667, 0.3333, 0.1051], ["Ga", 0.3333, 0.6667, 0.1051], ["Ga", 0.3333, 0.1667, 0.1051], ["Ga", 0.5, 0.5, 0.1051], ["Ga", 0.6667, 0.8333, 0.1051], ["Ga", 0.5, 0.0, 0.1051], ["Ga", 0.6667, 0.3333, 0.1051], ["Ga", 0.8333, 0.6667, 0.1051], ["Ga", 0.8333, 0.1667, 0.1051], ["N", 0.1667, 0.6667, 0.118], ["N", 0.3333, 1.0, 0.118], ["N", 0.1667, 0.1667, 0.118], ["N", 0.3333, 0.5, 0.118], ["N", 0.5, 0.8333, 0.118], ["N", 0.5, 0.3333, 0.118], ["N", 0.6667, 0.6667, 0.118], ["N", 0.8333, 1.0, 0.118], ["N", 0.6667, 0.1667, 0.118], ["N", 0.8333, 0.5, 0.118], ["N", 0.0, 0.8333, 0.118], ["N", 1.0, 0.3333, 0.118], ["Ga", 0.1667, 0.6667, 0.1576], ["Ga", 0.3333, 1.0, 0.1576], ["Ga", 0.1667, 0.1667, 0.1576], ["Ga", 0.3333, 0.5, 0.1576], ["Ga", 0.5, 0.8333, 0.1576], ["Ga", 0.5, 0.3333, 0.1576], ["Ga", 0.6667, 0.6667, 0.1576], ["Ga", 0.8333, 1.0, 0.1576], ["Ga", 0.6667, 0.1667, 0.1576], ["Ga", 0.8333, 0.5, 0.1576], ["Ga", 0.0, 0.8333, 0.1576], ["Ga", 1.0, 0.3333, 0.1576], ["N", 0.0, 0.5, 0.1706], ["N", 0.1667, 0.8333, 0.1706], ["N", 0.0, 0.0, 0.1706], ["N", 0.1667, 0.3333, 0.1706], ["N", 0.3333, 0.6667, 0.1706], ["N", 0.3333, 0.1667, 0.1706], ["N", 0.5, 0.5, 0.1706], ["N", 0.6667, 0.8333, 0.1706], ["N", 0.5, 0.0, 0.1706], ["N", 0.6667, 0.3333, 0.1706], ["N", 0.8333, 0.6667, 0.1706], ["N", 0.8333, 0.1667, 0.1706], ["Ga", 0.0, 0.5, 0.2102], ["Ga", 0.1667, 0.8333, 0.2102], ["Ga", 0.0, 0.0, 0.2102], ["Ga", 0.1667, 0.3333, 0.2102], ["Ga", 0.3333, 0.6667, 0.2102], ["Ga", 0.3333, 0.1667, 0.2102], ["Ga", 0.5, 0.5, 0.2102], ["Ga", 0.6667, 0.8333, 0.2102], ["Ga", 0.5, 0.0, 0.2102], ["Ga", 0.6667, 0.3333, 0.2102], ["Ga", 0.8333, 0.6667, 0.2102], ["Ga", 0.8333, 0.1667, 0.2102], ["N", 0.1667, 0.6667, 0.2231], ["N", 0.3333, 1.0, 0.2231], ["N", 0.1667, 0.1667, 0.2231], ["N", 0.3333, 0.5, 0.2231], ["N", 0.5, 0.8333, 0.2231], ["N", 0.5, 0.3333, 0.2231], ["N", 0.6667, 0.6667, 0.2231], ["N", 0.8333, 1.0, 0.2231], ["N", 0.6667, 0.1667, 0.2231], ["N", 0.8333, 0.5, 0.2231], ["N", 0.0, 0.8333, 0.2231], ["N", 1.0, 0.3333, 0.2231], ["H", 0.3333, 1.0, 0.2437], ["H", 0.1667, 0.1667, 0.2437], ["H", 0.3333, 0.5, 0.2437], ["H", 0.5, 0.8333, 0.2437], ["H", 0.6667, 0.6667, 0.2437], ["H", 0.6667, 0.1667, 0.2437], ["H", 0.8333, 0.5, 0.2437], ["H", 0.0, 0.8333, 0.2437], ["H", 1.0, 0.3333, 0.2437], ["O", 0.2714, 0.8033, 0.8849], ["O", 0.4727, 0.4852, 0.8315], ["N", 0.8607, 0.5448, 0.6466], ["O", 0.1644, 0.9075, 0.9671], ["O", 0.4506, 0.2059, 0.6073], ["Si", 0.5026, 0.3291, 0.9464], ["O", 0.3946, 0.1099, 0.7866], ["O", 0.91, 0.1798, 0.9659], ["O", 0.1844, 0.3909, 0.8212], ["O", 0.8642, 0.0455, 0.6558], ["O", 0.7154, 0.361, 0.6064], ["Si", 0.3975, 0.264, 0.7217], ["Si", 0.6294, 0.132, 0.8566], ["N", 0.5105, 0.2203, 0.9245], ["O", 0.87, 0.5374, 0.7227], ["Si", 0.9497, 0.0621, 0.7676], ["O", 0.5905, 0.1557, 0.826], ["Si", 0.8664, 0.6322, 0.8367], ["O", 0.136, 0.942, 0.7758], ["Si", 0.184, 0.2556, 0.8095], ["N", 0.9166, 0.4292, 0.9595], ["O", 0.9776, 0.5023, 0.8939], ["O", 0.0892, 0.2122, 0.6427], ["N", 0.5067, 0.9384, 0.9226], ["O", 0.5681, 0.6326, 0.7264], ["Si", 0.5174, 0.7987, 0.9381], ["O", 0.4213, 0.4077, 0.9329], ["Si", 0.7135, 0.4484, 0.7126], ["Si", 0.2885, 0.0152, 0.7623], ["O", 0.9001, 0.1465, 0.6029], ["O", 0.6963, 0.6741, 0.647], ["O", 0.0329, 0.8379, 0.7182], ["Si", 0.014, 0.1491, 0.9105], ["Si", 0.5727, 0.6871, 0.8943], ["N", 0.8241, 0.2653, 0.8597], ["O", 0.1427, 0.9492, 0.867], ["O", 0.7276, 0.6432, 0.8325], ["O", 0.1495, 0.1816, 0.9292], ["O", 0.8992, 0.6925, 0.7623], ["O", 0.6864, 0.3161, 0.6936], ["Si", 0.1733, 0.1098, 0.8644], ["Si", 0.7837, 0.1733, 0.786], ["N", 0.3156, 0.6952, 0.6033], ["N", 0.2697, 0.1037, 0.7335], ["O", 0.6716, 0.902, 0.9629], ["O", 0.3768, 0.6888, 0.738], ["O", 0.571, 0.7801, 0.8099], ["O", 0.5684, 0.5397, 0.8841], ["Si", 0.9276, 0.6152, 0.8984], ["O", 0.146, 0.0329, 0.5955], ["Si", 0.5504, 0.2012, 0.7974], ["O", 0.8883, 0.3093, 0.8032], ["Si", 0.0217, 0.0616, 0.6602], ["Si", 0.735, 0.5625, 0.6598], ["O", 0.8201, 0.7439, 0.5993], ["N", 0.5346, 0.95, 0.8629], ["N", 0.6047, 0.7876, 0.6057], ["Si", 0.5562, 0.0992, 0.9373], ["O", 0.734, 0.042, 0.8073], ["O", 0.8074, 0.4683, 0.83], ["Al", 0.4971, 0.7887, 0.8415], ["O", 0.7024, 0.5572, 0.6912], ["Si", 0.3301, 0.7258, 0.6717], ["Si", 0.2678, 0.3054, 0.9471], ["Si", 0.4377, 0.8643, 0.8914], ["O", 0.0659, 0.176, 0.7874], ["O", 0.0526, 0.124, 0.8805], ["Si", 0.1331, 0.9316, 0.6209], ["Si", 0.887, 0.2755, 0.9438], ["Si", 0.7208, 0.8939, 0.8007], ["N", 0.8594, 0.9063, 0.786], ["O", 0.4032, 0.7047, 0.9606], ["O", 0.7236, 0.1925, 0.9357], ["O", 0.4968, 0.9788, 0.6059], ["O", 0.2846, 0.9814, 0.6337], ["Si", 0.4838, 0.4288, 0.8016], ["Si", 0.9824, 0.6888, 0.7361], ["Si", 0.7857, 0.8917, 0.9415], ["Si", 0.9283, 0.1825, 0.6348], ["O", 0.5454, 0.184, 0.8759], ["O", 0.3191, 0.8194, 0.6955], ["Al", 0.29, 0.7815, 0.7303], ["N", 0.6455, 0.757, 0.9253], ["O", 0.8762, 0.0043, 0.919], ["Si", 0.5717, 0.3687, 0.6173], ["Si", 0.5168, 0.4938, 0.7446], ["O", 0.9829, 0.7486, 0.8183], ["Si", 0.8881, 0.3822, 0.8315], ["O", 0.456, 0.8291, 0.6492], ["O", 0.0844, 0.0652, 0.6898], ["O", 0.3241, 0.6475, 0.8433], ["N", 0.6478, 0.4122, 0.9657], ["Si", 0.434, 0.6377, 0.714], ["O", 0.8929, 0.6535, 0.8693], ["Si", 0.967, 0.3572, 0.8839], ["Si", 0.6701, 0.6818, 0.6151], ["O", 0.4342, 0.712, 0.903], ["Si", 0.5535, 0.251, 0.6734], ["O", 0.9986, 0.0396, 0.7387], ["O", 0.106, 0.7852, 0.6056], ["O", 0.1692, 0.1487, 0.8335], ["O", 0.5343, 0.5374, 0.7763], ["Si", 0.594, 0.5967, 0.8516], ["N", 0.6066, 0.7483, 0.8624], ["N", 0.3851, 0.6164, 0.6829], ["N", 0.9683, 0.2749, 0.9135], ["O", 0.3281, 0.3109, 0.7936], ["N", 0.5537, 0.139, 0.6525], ["O", 0.9081, 0.891, 0.9609], ["O", 0.1185, 0.6786, 0.7399], ["O", 0.4982, 0.0703, 0.9677], ["Si", 0.4697, 0.8076, 0.6178], ["Al", 0.0179, 0.8166, 0.9479], ["Si", 0.42, 0.1673, 0.895], ["O", 0.7968, 0.5331, 0.9197], ["O", 0.1225, 0.4064, 0.871], ["O", 0.4199, 0.2408, 0.6897], ["O", 0.6561, 0.1913, 0.7757], ["N", 0.5621, 0.5042, 0.604], ["O", 0.1855, 0.6547, 0.654], ["O", 0.3553, 0.9274, 0.7509], ["Al", 0.9722, 0.8163, 0.7872], ["O", 0.047, 0.5119, 0.8354], ["Si", 0.4497, 0.0689, 0.6276], ["O", 0.8949, 0.6558, 0.9654], ["Si", 0.1809, 0.8789, 0.8925], ["O", 0.3267, 0.2174, 0.8781], ["Si", 0.8117, 0.4977, 0.951], ["Si", 0.0989, 0.0063, 0.7198], ["O", 0.0017, 0.5047, 0.6054], ["O", 0.2069, 0.3808, 0.9649], ["Si", 0.1835, 0.4993, 0.843], ["O", 0.3516, 0.2376, 0.9659], ["O", 0.5796, 0.3578, 0.8015], ["O", 0.3012, 0.0169, 0.9076], ["O", 0.5821, 0.3923, 0.6505], ["Al", 0.1556, 0.6598, 0.6206], ["O", 0.8858, 0.302, 0.6402], ["N", 0.5722, 0.3801, 0.7344], ["O", 0.3563, 0.3844, 0.732], ["N", 0.0418, 0.7741, 0.913], ["O", 0.0313, 0.9379, 0.6432], ["Si", 0.8667, 0.4281, 0.6278], ["O", 0.8495, 0.1298, 0.7615]]}, "structure_after_r2scan": {"lattice_angstrom": [[9.567, 5.524, 0.0], [-9.567, 5.524, 0.0], [0.0, 0.0, 49.433]], "sites_fractional": [["Ga", 0.9983, 0.4999, 0.5672], ["Ga", 0.1596, 0.8247, 0.5676], ["Ga", 0.0082, 0.9986, 0.5684], ["Ga", 0.1671, 0.3349, 0.5617], ["Ga", 0.3321, 0.6679, 0.5677], ["Ga", 0.3269, 0.1568, 0.5707], ["Ga", 0.5067, 0.496, 0.568], ["Ga", 0.661, 0.8252, 0.5692], ["Ga", 0.5002, 0.9953, 0.567], ["Ga", 0.6725, 0.3318, 0.5667], ["Ga", 0.8299, 0.6735, 0.5666], ["Ga", 0.8408, 0.1578, 0.5696], ["N", 0.162, 0.6621, 0.5537], ["N", 0.3312, 0.9947, 0.5562], ["N", 0.1703, 0.1712, 0.5539], ["N", 0.3376, 0.5003, 0.5556], ["N", 0.5006, 0.8333, 0.5536], ["N", 0.4983, 0.323, 0.5551], ["N", 0.6609, 0.6633, 0.5526], ["N", 0.8351, 0.9911, 0.5557], ["N", 0.6733, 0.1635, 0.5565], ["N", 0.8334, 0.5032, 0.5551], ["N", 0.0013, 0.8324, 0.5534], ["N", 0.9978, 0.3324, 0.5548], ["Ga", 0.1662, 0.6667, 0.5149], ["Ga", 0.3328, 0.9995, 0.5159], ["Ga", 0.1673, 0.1658, 0.5145], ["Ga", 0.3362, 0.502, 0.5151], ["Ga", 0.501, 0.8335, 0.515], ["Ga", 0.4992, 0.332, 0.5157], ["Ga", 0.6659, 0.667, 0.5146], ["Ga", 0.833, 0.9974, 0.516], ["Ga", 0.6677, 0.1659, 0.5157], ["Ga", 0.8335, 0.5016, 0.5152], ["Ga", 0.0, 0.8332, 0.5148], ["Ga", 0.9982, 0.3331, 0.5146], ["N", 0.0, 0.5, 0.5021], ["N", 0.1667, 0.8333, 0.5021], ["N", 0.0, 0.0, 0.5021], ["N", 0.1667, 0.3333, 0.5021], ["N", 0.3333, 0.6667, 0.5021], ["N", 0.3333, 0.1667, 0.5021], ["N", 0.5, 0.5, 0.5021], ["N", 0.6667, 0.8333, 0.5021], ["N", 0.5, 0.0, 0.5021], ["N", 0.6667, 0.3333, 0.5021], ["N", 0.8333, 0.6667, 0.5021], ["N", 0.8333, 0.1667, 0.5021], ["Ga", 0.0, 0.5, 0.4625], ["Ga", 0.1667, 0.8333, 0.4625], ["Ga", 0.0, 0.0, 0.4625], ["Ga", 0.1667, 0.3333, 0.4625], ["Ga", 0.3333, 0.6667, 0.4625], ["Ga", 0.3333, 0.1667, 0.4625], ["Ga", 0.5, 0.5, 0.4625], ["Ga", 0.6667, 0.8333, 0.4625], ["Ga", 0.5, 0.0, 0.4625], ["Ga", 0.6667, 0.3333, 0.4625], ["Ga", 0.8333, 0.6667, 0.4625], ["Ga", 0.8333, 0.1667, 0.4625], ["N", 0.1667, 0.6667, 0.4496], ["N", 0.3333, 1.0, 0.4496], ["N", 0.1667, 0.1667, 0.4496], ["N", 0.3333, 0.5, 0.4496], ["N", 0.5, 0.8333, 0.4496], ["N", 0.5, 0.3333, 0.4496], ["N", 0.6667, 0.6667, 0.4496], ["N", 0.8333, 1.0, 0.4496], ["N", 0.6667, 0.1667, 0.4496], ["N", 0.8333, 0.5, 0.4496], ["N", 0.0, 0.8333, 0.4496], ["N", 1.0, 0.3333, 0.4496], ["Ga", 0.1667, 0.6667, 0.41], ["Ga", 0.3333, 1.0, 0.41], ["Ga", 0.1667, 0.1667, 0.41], ["Ga", 0.3333, 0.5, 0.41], ["Ga", 0.5, 0.8333, 0.41], ["Ga", 0.5, 0.3333, 0.41], ["Ga", 0.6667, 0.6667, 0.41], ["Ga", 0.8333, 1.0, 0.41], ["Ga", 0.6667, 0.1667, 0.41], ["Ga", 0.8333, 0.5, 0.41], ["Ga", 0.0, 0.8333, 0.41], ["Ga", 1.0, 0.3333, 0.41], ["N", 0.0, 0.5, 0.397], ["N", 0.1667, 0.8333, 0.397], ["N", 0.0, 0.0, 0.397], ["N", 0.1667, 0.3333, 0.397], ["N", 0.3333, 0.6667, 0.397], ["N", 0.3333, 0.1667, 0.397], ["N", 0.5, 0.5, 0.397], ["N", 0.6667, 0.8333, 0.397], ["N", 0.5, 0.0, 0.397], ["N", 0.6667, 0.3333, 0.397], ["N", 0.8333, 0.6667, 0.397], ["N", 0.8333, 0.1667, 0.397], ["Ga", 0.0, 0.5, 0.3574], ["Ga", 0.1667, 0.8333, 0.3574], ["Ga", 0.0, 0.0, 0.3574], ["Ga", 0.1667, 0.3333, 0.3574], ["Ga", 0.3333, 0.6667, 0.3574], ["Ga", 0.3333, 0.1667, 0.3574], ["Ga", 0.5, 0.5, 0.3574], ["Ga", 0.6667, 0.8333, 0.3574], ["Ga", 0.5, 0.0, 0.3574], ["Ga", 0.6667, 0.3333, 0.3574], ["Ga", 0.8333, 0.6667, 0.3574], ["Ga", 0.8333, 0.1667, 0.3574], ["N", 0.1667, 0.6667, 0.3445], ["N", 0.3333, 1.0, 0.3445], ["N", 0.1667, 0.1667, 0.3445], ["N", 0.3333, 0.5, 0.3445], ["N", 0.5, 0.8333, 0.3445], ["N", 0.5, 0.3333, 0.3445], ["N", 0.6667, 0.6667, 0.3445], ["N", 0.8333, 1.0, 0.3445], ["N", 0.6667, 0.1667, 0.3445], ["N", 0.8333, 0.5, 0.3445], ["N", 0.0, 0.8333, 0.3445], ["N", 1.0, 0.3333, 0.3445], ["H", 0.3333, 1.0, 0.3239], ["H", 0.1667, 0.1667, 0.3239], ["H", 0.3333, 0.5, 0.3239], ["H", 0.5, 0.8333, 0.3239], ["H", 0.6667, 0.6667, 0.3239], ["H", 0.6667, 0.1667, 0.3239], ["H", 0.8333, 0.5, 0.3239], ["H", 0.0, 0.8333, 0.3239], ["H", 1.0, 0.3333, 0.3239], ["Ga", 0.9896, 0.4906, 0.9961], ["Ga", 0.1682, 0.839, 0.9998], ["Ga", 0.9906, 0.988, 0.9989], ["Ga", 0.1656, 0.3367, 0.0007], ["Ga", 0.3405, 0.6721, 0.9961], ["Ga", 0.3271, 0.1605, 0.0009], ["Ga", 0.5025, 0.4976, 0.0048], ["Ga", 0.6641, 0.8432, 0.9998], ["Ga", 0.5018, 0.009, 0.0009], ["Ga", 0.662, 0.3366, 1.0], ["Ga", 0.8377, 0.6662, 0.0018], ["Ga", 0.8412, 0.1702, 0.0004], ["N", 0.1655, 0.664, 0.0087], ["N", 0.3332, 0.0015, 0.0145], ["N", 0.1577, 0.1611, 0.0114], ["N", 0.3385, 0.5063, 0.0128], ["N", 0.4983, 0.8388, 0.0128], ["N", 0.4936, 0.3281, 0.0151], ["N", 0.6683, 0.6722, 0.0109], ["N", 0.8334, 0.9996, 0.0133], ["N", 0.6745, 0.1744, 0.0126], ["N", 0.8319, 0.4986, 0.014], ["N", 0.9977, 0.8321, 0.0145], ["N", 0.004, 0.3393, 0.0137], ["Ga", 0.1659, 0.6654, 0.0504], ["Ga", 0.3332, 0.0, 0.0531], ["Ga", 0.1648, 0.1653, 0.0519], ["Ga", 0.333, 0.5016, 0.0525], ["Ga", 0.4989, 0.8338, 0.0522], ["Ga", 0.4996, 0.3314, 0.0537], ["Ga", 0.6684, 0.6689, 0.0525], ["Ga", 0.8342, 0.0005, 0.0525], ["Ga", 0.6684, 0.1682, 0.0521], ["Ga", 0.834, 0.4992, 0.0526], ["Ga", 0.0003, 0.834, 0.0531], ["Ga", 0.0002, 0.335, 0.0525], ["N", 0.0, 0.5, 0.0655], ["N", 0.1667, 0.8333, 0.0655], ["N", 0.0, 0.0, 0.0655], ["N", 0.1667, 0.3333, 0.0655], ["N", 0.3333, 0.6667, 0.0655], ["N", 0.3333, 0.1667, 0.0655], ["N", 0.5, 0.5, 0.0655], ["N", 0.6667, 0.8333, 0.0655], ["N", 0.5, 0.0, 0.0655], ["N", 0.6667, 0.3333, 0.0655], ["N", 0.8333, 0.6667, 0.0655], ["N", 0.8333, 0.1667, 0.0655], ["Ga", 0.0, 0.5, 0.1051], ["Ga", 0.1667, 0.8333, 0.1051], ["Ga", 0.0, 0.0, 0.1051], ["Ga", 0.1667, 0.3333, 0.1051], ["Ga", 0.3333, 0.6667, 0.1051], ["Ga", 0.3333, 0.1667, 0.1051], ["Ga", 0.5, 0.5, 0.1051], ["Ga", 0.6667, 0.8333, 0.1051], ["Ga", 0.5, 0.0, 0.1051], ["Ga", 0.6667, 0.3333, 0.1051], ["Ga", 0.8333, 0.6667, 0.1051], ["Ga", 0.8333, 0.1667, 0.1051], ["N", 0.1667, 0.6667, 0.118], ["N", 0.3333, 1.0, 0.118], ["N", 0.1667, 0.1667, 0.118], ["N", 0.3333, 0.5, 0.118], ["N", 0.5, 0.8333, 0.118], ["N", 0.5, 0.3333, 0.118], ["N", 0.6667, 0.6667, 0.118], ["N", 0.8333, 1.0, 0.118], ["N", 0.6667, 0.1667, 0.118], ["N", 0.8333, 0.5, 0.118], ["N", 0.0, 0.8333, 0.118], ["N", 1.0, 0.3333, 0.118], ["Ga", 0.1667, 0.6667, 0.1576], ["Ga", 0.3333, 1.0, 0.1576], ["Ga", 0.1667, 0.1667, 0.1576], ["Ga", 0.3333, 0.5, 0.1576], ["Ga", 0.5, 0.8333, 0.1576], ["Ga", 0.5, 0.3333, 0.1576], ["Ga", 0.6667, 0.6667, 0.1576], ["Ga", 0.8333, 1.0, 0.1576], ["Ga", 0.6667, 0.1667, 0.1576], ["Ga", 0.8333, 0.5, 0.1576], ["Ga", 0.0, 0.8333, 0.1576], ["Ga", 1.0, 0.3333, 0.1576], ["N", 0.0, 0.5, 0.1706], ["N", 0.1667, 0.8333, 0.1706], ["N", 0.0, 0.0, 0.1706], ["N", 0.1667, 0.3333, 0.1706], ["N", 0.3333, 0.6667, 0.1706], ["N", 0.3333, 0.1667, 0.1706], ["N", 0.5, 0.5, 0.1706], ["N", 0.6667, 0.8333, 0.1706], ["N", 0.5, 0.0, 0.1706], ["N", 0.6667, 0.3333, 0.1706], ["N", 0.8333, 0.6667, 0.1706], ["N", 0.8333, 0.1667, 0.1706], ["Ga", 0.0, 0.5, 0.2102], ["Ga", 0.1667, 0.8333, 0.2102], ["Ga", 0.0, 0.0, 0.2102], ["Ga", 0.1667, 0.3333, 0.2102], ["Ga", 0.3333, 0.6667, 0.2102], ["Ga", 0.3333, 0.1667, 0.2102], ["Ga", 0.5, 0.5, 0.2102], ["Ga", 0.6667, 0.8333, 0.2102], ["Ga", 0.5, 0.0, 0.2102], ["Ga", 0.6667, 0.3333, 0.2102], ["Ga", 0.8333, 0.6667, 0.2102], ["Ga", 0.8333, 0.1667, 0.2102], ["N", 0.1667, 0.6667, 0.2231], ["N", 0.3333, 1.0, 0.2231], ["N", 0.1667, 0.1667, 0.2231], ["N", 0.3333, 0.5, 0.2231], ["N", 0.5, 0.8333, 0.2231], ["N", 0.5, 0.3333, 0.2231], ["N", 0.6667, 0.6667, 0.2231], ["N", 0.8333, 1.0, 0.2231], ["N", 0.6667, 0.1667, 0.2231], ["N", 0.8333, 0.5, 0.2231], ["N", 0.0, 0.8333, 0.2231], ["N", 1.0, 0.3333, 0.2231], ["H", 0.3333, 1.0, 0.2437], ["H", 0.1667, 0.1667, 0.2437], ["H", 0.3333, 0.5, 0.2437], ["H", 0.5, 0.8333, 0.2437], ["H", 0.6667, 0.6667, 0.2437], ["H", 0.6667, 0.1667, 0.2437], ["H", 0.8333, 0.5, 0.2437], ["H", 0.0, 0.8333, 0.2437], ["H", 1.0, 0.3333, 0.2437], ["O", 0.2671, 0.8027, 0.8855], ["O", 0.466, 0.4821, 0.8315], ["N", 0.8597, 0.5407, 0.6463], ["O", 0.1594, 0.9091, 0.9675], ["O", 0.4501, 0.2027, 0.607], ["Si", 0.4984, 0.3317, 0.9461], ["O", 0.3892, 0.1062, 0.7874], ["O", 0.9052, 0.1794, 0.9658], ["O", 0.1767, 0.3842, 0.822], ["O", 0.8623, 0.0389, 0.6553], ["O", 0.7152, 0.3552, 0.6065], ["Si", 0.391, 0.2526, 0.7221], ["Si", 0.6248, 0.1286, 0.8567], ["N", 0.5046, 0.2214, 0.9246], ["O", 0.8658, 0.5273, 0.724], ["Si", 0.9423, 0.057, 0.7676], ["O", 0.5864, 0.1554, 0.8264], ["Si", 0.8601, 0.6283, 0.8369], ["O", 0.1298, 0.9384, 0.7766], ["Si", 0.1752, 0.2494, 0.8097], ["N", 0.91, 0.4277, 0.9599], ["O", 0.9706, 0.4983, 0.8949], ["O", 0.0899, 0.2058, 0.6434], ["N", 0.5025, 0.9396, 0.9228], ["O", 0.5607, 0.6197, 0.7256], ["Si", 0.5104, 0.7964, 0.9371], ["O", 0.4162, 0.4097, 0.9328], ["Si", 0.7098, 0.4402, 0.7137], ["Si", 0.2826, 0.0093, 0.7633], ["O", 0.9075, 0.146, 0.6027], ["O", 0.6972, 0.6694, 0.6476], ["O", 0.0262, 0.8281, 0.7192], ["Si", 0.0087, 0.1478, 0.9106], ["Si", 0.5683, 0.6838, 0.8944], ["N", 0.8186, 0.262, 0.8601], ["O", 0.136, 0.9462, 0.8678], ["O", 0.7213, 0.6389, 0.8333], ["O", 0.1439, 0.1801, 0.9298], ["O", 0.8992, 0.6837, 0.7635], ["O", 0.6839, 0.3096, 0.6941], ["Si", 0.1661, 0.1061, 0.8645], ["Si", 0.7783, 0.1705, 0.7857], ["N", 0.313, 0.693, 0.6036], ["N", 0.2643, 0.0928, 0.7338], ["O", 0.6695, 0.9031, 0.9632], ["O", 0.3863, 0.6983, 0.7374], ["O", 0.5646, 0.7753, 0.81], ["O", 0.5626, 0.5358, 0.8846], ["Si", 0.9226, 0.6126, 0.8985], ["O", 0.1475, 0.0305, 0.5958], ["Si", 0.5456, 0.1994, 0.7977], ["O", 0.882, 0.3039, 0.8036], ["Si", 0.0191, 0.0545, 0.6609], ["Si", 0.7342, 0.5563, 0.6605], ["O", 0.8185, 0.7438, 0.5993], ["N", 0.53, 0.9469, 0.8628], ["N", 0.6017, 0.7827, 0.6063], ["Si", 0.5512, 0.1007, 0.9372], ["O", 0.725, 0.0366, 0.8066], ["O", 0.8022, 0.4649, 0.8302], ["Al", 0.49, 0.7848, 0.8414], ["O", 0.7038, 0.551, 0.6919], ["Si", 0.3288, 0.7291, 0.6726], ["Si", 0.263, 0.3067, 0.9469], ["Si", 0.434, 0.8652, 0.8912], ["O", 0.0572, 0.1709, 0.7876], ["O", 0.0472, 0.1223, 0.8808], ["Si", 0.1337, 0.9292, 0.6214], ["Si", 0.8823, 0.275, 0.9437], ["Si", 0.7135, 0.889, 0.8003], ["N", 0.8515, 0.9001, 0.7857], ["O", 0.4002, 0.7045, 0.9605], ["O", 0.7186, 0.1957, 0.9359], ["O", 0.4966, 0.9768, 0.6056], ["O", 0.2857, 0.979, 0.6337], ["Si", 0.4754, 0.4239, 0.8016], ["Si", 0.9802, 0.6797, 0.737], ["Si", 0.7804, 0.8903, 0.9417], ["Si", 0.9307, 0.1778, 0.6351], ["O", 0.5392, 0.1775, 0.8766], ["O", 0.3169, 0.8228, 0.6961], ["Al", 0.2887, 0.7807, 0.7308], ["N", 0.6413, 0.7551, 0.9256], ["O", 0.872, 0.0022, 0.9193], ["Si", 0.5724, 0.364, 0.6181], ["Si", 0.5048, 0.4819, 0.7444], ["O", 0.9769, 0.7465, 0.8189], ["Si", 0.8821, 0.3779, 0.8317], ["O", 0.4507, 0.8347, 0.6491], ["O", 0.0788, 0.0546, 0.6903], ["O", 0.3178, 0.6431, 0.8442], ["N", 0.6429, 0.4155, 0.9659], ["Si", 0.4407, 0.6467, 0.7132], ["O", 0.8896, 0.6513, 0.8695], ["Si", 0.9608, 0.3547, 0.8839], ["Si", 0.6695, 0.678, 0.6159], ["O", 0.4322, 0.7138, 0.9039], ["Si", 0.5516, 0.2456, 0.674], ["O", 0.993, 0.0333, 0.739], ["O", 0.105, 0.7828, 0.6057], ["O", 0.1584, 0.1407, 0.8336], ["O", 0.5223, 0.5294, 0.7758], ["Si", 0.5865, 0.5922, 0.8518], ["N", 0.5986, 0.7438, 0.8626], ["N", 0.3896, 0.6236, 0.6823], ["N", 0.9629, 0.2727, 0.9138], ["O", 0.32, 0.3033, 0.7944], ["N", 0.5578, 0.1415, 0.6518], ["O", 0.9037, 0.89, 0.9613], ["O", 0.1171, 0.6692, 0.7395], ["O", 0.4954, 0.0746, 0.9679], ["Si", 0.467, 0.8045, 0.6184], ["Al", 0.0144, 0.817, 0.9478], ["Si", 0.4138, 0.1645, 0.895], ["O", 0.7912, 0.5329, 0.92], ["O", 0.1182, 0.405, 0.8719], ["O", 0.4156, 0.2303, 0.6898], ["O", 0.6508, 0.1901, 0.7758], ["N", 0.5648, 0.5006, 0.6043], ["O", 0.1837, 0.6558, 0.6547], ["O", 0.3482, 0.9193, 0.7529], ["Al", 0.9666, 0.8118, 0.7876], ["O", 0.0408, 0.5069, 0.8361], ["Si", 0.4504, 0.066, 0.6278], ["O", 0.8925, 0.6561, 0.9656], ["Si", 0.1763, 0.8775, 0.893], ["O", 0.3203, 0.2139, 0.878], ["Si", 0.8075, 0.4985, 0.951], ["Si", 0.093, 0.9967, 0.7208], ["O", 0.0017, 0.5011, 0.6057], ["O", 0.2017, 0.3812, 0.965], ["Si", 0.1777, 0.4946, 0.8435], ["O", 0.3482, 0.2412, 0.9661], ["O", 0.574, 0.3558, 0.8018], ["O", 0.2954, 0.0155, 0.9084], ["O", 0.5817, 0.3893, 0.6511], ["Al", 0.1531, 0.6567, 0.6214], ["O", 0.8872, 0.297, 0.6401], ["N", 0.5655, 0.3712, 0.7345], ["O", 0.3464, 0.3694, 0.7321], ["N", 0.0375, 0.7709, 0.9135], ["O", 0.0302, 0.933, 0.6433], ["Si", 0.8664, 0.4228, 0.6282], ["O", 0.8434, 0.126, 0.7611]]}, "definitions": "The barrier for holes is the channel's valence edge less the insulator's, and that for electrons is the insulator's conduction edge less the channel's. By our own rule, the glass's valence edge passes over one filled level for every 20 anions, which in oxides usually puts it 0.2 to 0.7 eV under the highest, and with nitrogen can put it further. Its conduction edge passes over up to as many empty levels that are spread over fewer than ten atoms.", "notes_on_the_results": {"why_null": "Most of this design's stacks have no gap, so charge can cross their interfaces and pin the line-up. The mean barriers are left null, as are those of each stack with no gap."}, "run_times": ["r²SCAN and HSE06 on the channel's crystal (4 atoms): 11 s on 16 vCPUs (Intel Xeon).", "melt, quench and vibrations of the glass with PET-MAD, 6 runs (119 atoms): 1,418 to 2,712 s each on 4 vCPUs (AMD EPYC, Intel Xeon).", "r²SCAN relaxation of the glass in the DFT code, 6 runs (119 atoms): 96 to 355 s each on 16 vCPUs (AMD EPYC, Intel Xeon).", "levels of the glass in the DFT code, once with HSE06 and twice with dielectric-dependent PBE0, 6 runs (119 atoms): 161 to 348 s each on 16 vCPUs (AMD EPYC, Intel Xeon).", "melt and quench of the insulator on the channel with PET-MAD, 10 runs (312 atoms): 857 to 2,342 s each on 16 vCPUs (AMD EPYC, Intel Xeon).", "r²SCAN relaxation of the stack in the DFT code, 10 runs (402 atoms): 394 to 1,782 s each on 16 vCPUs (AMD EPYC, Intel Xeon)."]}